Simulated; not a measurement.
{"material": "amorphous Hf₁O₁.₇₁N₀.₁₉ on 4H-SiC", "family": "amorphous insulators on GaN and silicon carbide", "design": {"channel": "4H-SiC", "host": "Hf", "guest": null, "share": 0.2, "nitrogen": 0.1}, "what": "one cell of amorphous Hf₁O₁.₇₁N₀.₁₉", "formula": "Hf34N6O59", "method": "Quenched from the melt with the learned potential PET-MAD, which also gave the vibrations, and relaxed with its cell in r²SCAN (our DFT code). The gap with vibrations is from one snapshot, so its difference from the gap at rest is noisy. A gap is at Γ. It passes over one filled level for every 20 anions, and up to as many empty ones that are spread over fewer than ten atoms. The optical permittivity is from r²SCAN in VASP.", "check_against_measurements": {"summary": "Barriers for holes were compared with 18 photoemission values from three groups, mostly of simple oxides on GaN. A change of insulator within one group's values was 0.63 eV off, against 1.03 eV for predicting no change, but among the metal oxides alone it was hardly better than predicting no change. Barriers for electrons failed the same check (1.6 eV off, no better than no change), and oxynitrides, the interface's own dipole and the other properties are unchecked.", "properties": {"barrier for holes": {"bar": "missed, with an error in a change of 0.63 eV, where 0.5 was allowed and predicting no change gives 1.03", "least_change_taken_as_resolved": "0.65 eV"}}, "failed": {"barrier for electrons": "an error in a change of 1.63 eV, against a bar of 0.50 and 1.60 for predicting no change"}}, "known_limit": "Against 12 measured cases on GaN and SiC, ten of this method's conduction edges were within about 0.8 eV, as often high as low. MgO's was about 3 eV too low, and that of an oxide of Al and Ti 1.5 eV too high. So a change in the barrier for electrons between insulators was no better than predicting none.", "caveats": ["By our own rule, a cell is partly crystallised if its cations' strongest Bragg peak is over half a perfect crystal's. Glassy ones have 0.15 to 0.4 of it, and some lie between.", "The hybrid's gaps of these glasses can miss those of real films by about 2 eV either way. Silica's is 9.9 eV against a measured 8.9 (Afanas'ev and Stesmans, 2000), and MgO's barriers on GaN are 2.3 eV for holes and 0.1 for electrons, against a measured 1.2 and 2.8 (Supardan and colleagues, 2019)."], "quench_ps": 14.1, "partly_crystallised": false, "density_g_cm3": 9.073, "optical_permittivity_zz": 4.429, "gap_ev": {"r2scan": 3.972, "hse06": 4.867, "dielectric_dependent_pbe0": 5.411, "dielectric_dependent_pbe0_with_vibrations": 5.339}, "cations": {"Hf": {"anions_around": 6.324, "median_bond_angstrom": 2.107}}, "largest_force_left_ev_angstrom": 0.054, "structure_from_learned_potential": {"lattice_angstrom": [[10.941, 0.0, 0.0], [0.0, 10.941, 0.0], [0.0, 0.0, 10.941]], "sites_fractional": [["O", 0.2927, 0.8066, 0.324], ["Hf", 0.0253, 0.6267, 0.5287], ["N", 0.9826, 0.4267, 0.0938], ["O", 0.6262, 0.9167, 0.5678], ["Hf", 0.6781, 0.3217, 0.8811], ["Hf", 0.0105, 0.326, 0.5813], ["N", 0.654, 0.1916, 0.0165], ["Hf", 0.6584, 0.524, 0.3499], ["O", 0.42, 0.0392, 0.5845], ["O", 0.0295, 0.4546, 0.4301], ["Hf", 0.3307, 0.3752, 0.8557], ["O", 0.0715, 0.288, 0.7573], ["O", 0.855, 0.2182, 0.2118], ["O", 0.1334, 0.7213, 0.6896], ["O", 0.1944, 0.075, 0.191], ["Hf", 0.967, 0.801, 0.2903], ["Hf", 0.4877, 0.8839, 0.6912], ["Hf", 0.251, 0.2365, 0.1254], ["O", 0.3197, 0.4026, 0.4726], ["Hf", 0.3549, 0.9632, 0.9564], ["O", 0.5069, 0.9952, 0.8572], ["O", 0.5122, 0.9226, 0.3301], ["O", 0.3938, 0.7645, 0.5798], ["Hf", 0.5524, 0.2197, 0.1675], ["N", 0.22, 0.6194, 0.4843], ["O", 0.7311, 0.1286, 0.4993], ["O", 0.9713, 0.5953, 0.9126], ["O", 0.8514, 0.2767, 0.6375], ["O", 0.3504, 0.8629, 0.1089], ["Hf", 0.1993, 0.4864, 0.3434], ["O", 0.4126, 0.0987, 0.1081], ["O", 0.9852, 0.0702, 0.7217], ["Hf", 0.2356, 0.7201, 0.1711], ["N", 0.8796, 0.7181, 0.6471], ["N", 0.6873, 0.48, 0.7208], ["O", 0.7426, 0.6446, 0.9022], ["O", 0.9856, 0.9986, 0.3137], ["O", 0.0844, 0.8386, 0.1483], ["O", 0.8498, 0.4005, 0.8891], ["Hf", 0.1125, 0.129, 0.3568], ["Hf", 0.0384, 0.4058, 0.918], ["Hf", 0.7704, 0.7958, 0.5154], ["Hf", 0.0037, 0.8763, 0.6838], ["O", 0.1853, 0.7051, 0.9852], ["O", 0.4173, 0.5879, 0.9552], ["O", 0.643, 0.4726, 0.0114], ["Hf", 0.4798, 0.5092, 0.1115], ["O", 0.8707, 0.9479, 0.5638], ["Hf", 0.6311, 0.8151, 0.2447], ["Hf", 0.1612, 0.1227, 0.7349], ["O", 0.885, 0.6758, 0.4066], ["O", 0.0987, 0.6388, 0.269], ["O", 0.5498, 0.4941, 0.498], ["O", 0.2233, 0.062, 0.8953], ["O", 0.174, 0.953, 0.6465], ["O", 0.1888, 0.2953, 0.968], ["O", 0.4026, 0.3377, 0.0705], ["Hf", 0.8454, 0.5751, 0.7618], ["Hf", 0.8078, 0.0927, 0.672], ["O", 0.5597, 0.3941, 0.2448], ["O", 0.5785, 0.6425, 0.1958], ["O", 0.5316, 0.2473, 0.5309], ["Hf", 0.9334, 0.3698, 0.2643], ["O", 0.7854, 0.8875, 0.3278], ["O", 0.6682, 0.2063, 0.7407], ["O", 0.0547, 0.8108, 0.4698], ["O", 0.4035, 0.1496, 0.354], ["Hf", 0.3443, 0.9822, 0.2643], ["Hf", 0.3904, 0.5726, 0.5491], ["O", 0.3451, 0.8321, 0.826], ["O", 0.1905, 0.4968, 0.8532], ["O", 0.1595, 0.2, 0.5407], ["O", 0.8765, 0.7167, 0.1276], ["O", 0.3166, 0.2519, 0.7198], ["Hf", 0.8275, 0.096, 0.3397], ["O", 0.768, 0.9856, 0.8143], ["Hf", 0.0074, 0.7604, 0.9968], ["O", 0.3204, 0.5536, 0.2098], ["Hf", 0.2555, 0.6685, 0.8169], ["O", 0.6534, 0.8988, 0.085], ["O", 0.9568, 0.2169, 0.4209], ["O", 0.5082, 0.383, 0.8453], ["O", 0.9869, 0.4945, 0.6605], ["O", 0.5719, 0.7366, 0.7481], ["Hf", 0.8255, 0.5411, 0.0515], ["Hf", 0.6772, 0.3483, 0.5853], ["Hf", 0.6619, 0.0176, 0.9507], ["Hf", 0.352, 0.2292, 0.5292], ["O", 0.9918, 0.8696, 0.8637], ["Hf", 0.5597, 0.065, 0.4586], ["O", 0.6432, 0.1155, 0.2862], ["O", 0.2302, 0.9997, 0.4145], ["O", 0.647, 0.7044, 0.4075], ["O", 0.7692, 0.4052, 0.4383], ["O", 0.3778, 0.5447, 0.7263], ["Hf", 0.5752, 0.5809, 0.8389], ["O", 0.7967, 0.4945, 0.2265], ["Hf", 0.2346, 0.8306, 0.5041], ["N", 0.1561, 0.3066, 0.2697]]}, "structure_after_r2scan": {"lattice_angstrom": [[11.486, -0.041, 0.114], [-0.041, 10.566, -0.159], [0.114, -0.159, 10.706]], "sites_fractional": [["O", 0.2797, 0.8203, 0.3366], ["Hf", 0.0428, 0.6371, 0.5216], ["N", 0.9722, 0.4463, 0.1082], ["O", 0.6342, 0.9238, 0.5735], ["Hf", 0.682, 0.3233, 0.8899], ["Hf", 0.0072, 0.3273, 0.581], ["N", 0.6491, 0.1867, 0.0192], ["Hf", 0.6386, 0.5156, 0.3457], ["O", 0.4144, 0.0074, 0.5723], ["O", 0.0259, 0.4529, 0.4197], ["Hf", 0.351, 0.3801, 0.8439], ["O", 0.0688, 0.3069, 0.7561], ["O", 0.8453, 0.2196, 0.212], ["O", 0.1366, 0.7283, 0.697], ["O", 0.2053, 0.0544, 0.1955], ["Hf", 0.9623, 0.8056, 0.2829], ["Hf", 0.4923, 0.8702, 0.684], ["Hf", 0.2384, 0.2074, 0.0933], ["O", 0.3236, 0.3842, 0.45], ["Hf", 0.3737, 0.9471, 0.9603], ["O", 0.5184, 0.9806, 0.8528], ["O", 0.5114, 0.9111, 0.3343], ["O", 0.3906, 0.7517, 0.5753], ["Hf", 0.5518, 0.1994, 0.18], ["N", 0.2181, 0.6031, 0.4859], ["O", 0.7261, 0.143, 0.5021], ["O", 0.9753, 0.6049, 0.9075], ["O", 0.8482, 0.2887, 0.638], ["O", 0.3588, 0.848, 0.1147], ["Hf", 0.1945, 0.4697, 0.335], ["O", 0.4184, 0.0898, 0.1069], ["O", 0.9856, 0.09, 0.7093], ["Hf", 0.2265, 0.7252, 0.1793], ["N", 0.886, 0.7362, 0.6592], ["N", 0.7002, 0.4812, 0.72], ["O", 0.75, 0.6548, 0.9028], ["O", 0.9832, 0.0004, 0.3063], ["O", 0.0871, 0.8422, 0.149], ["O", 0.8502, 0.4035, 0.9003], ["Hf", 0.1098, 0.1354, 0.3495], ["Hf", 0.0363, 0.4088, 0.9307], ["Hf", 0.7759, 0.7965, 0.5239], ["Hf", 0.0072, 0.8932, 0.6788], ["O", 0.1875, 0.7145, 0.9839], ["O", 0.4272, 0.5825, 0.9412], ["O", 0.638, 0.4803, 0.0109], ["Hf", 0.4645, 0.5058, 0.1044], ["O", 0.8724, 0.9575, 0.5506], ["Hf", 0.6313, 0.8119, 0.2479], ["Hf", 0.1457, 0.1371, 0.7861], ["O", 0.8986, 0.6915, 0.4156], ["O", 0.0963, 0.6472, 0.2843], ["O", 0.5456, 0.4837, 0.5031], ["O", 0.2525, 0.0652, 0.9264], ["O", 0.1812, 0.9784, 0.6697], ["O", 0.1174, 0.2411, 0.9691], ["O", 0.3666, 0.3375, 0.0334], ["Hf", 0.8543, 0.5786, 0.7582], ["Hf", 0.8121, 0.1012, 0.6708], ["O", 0.5401, 0.3839, 0.2314], ["O", 0.5548, 0.6388, 0.2057], ["O", 0.5148, 0.2337, 0.5534], ["Hf", 0.9076, 0.3819, 0.2756], ["O", 0.7839, 0.8884, 0.3236], ["O", 0.6723, 0.202, 0.7438], ["O", 0.0746, 0.8328, 0.4926], ["O", 0.43, 0.1469, 0.3478], ["Hf", 0.3532, 0.9832, 0.2692], ["Hf", 0.3798, 0.5551, 0.5381], ["O", 0.3559, 0.8166, 0.8203], ["O", 0.2001, 0.4835, 0.8867], ["O", 0.1537, 0.2268, 0.5228], ["O", 0.885, 0.7335, 0.1202], ["O", 0.3002, 0.2362, 0.7247], ["Hf", 0.8282, 0.0942, 0.3425], ["O", 0.7887, 0.9891, 0.8188], ["Hf", 0.0196, 0.7764, 0.9876], ["O", 0.3089, 0.5524, 0.2018], ["Hf", 0.2502, 0.6603, 0.8146], ["O", 0.6453, 0.8901, 0.0803], ["O", 0.953, 0.22, 0.4167], ["O", 0.5209, 0.3813, 0.8277], ["O", 0.9909, 0.5073, 0.6517], ["O", 0.5871, 0.7264, 0.7251], ["Hf", 0.827, 0.5518, 0.0521], ["Hf", 0.668, 0.3407, 0.5858], ["Hf", 0.667, 0.0095, 0.944], ["Hf", 0.335, 0.2019, 0.5248], ["O", 0.023, 0.9067, 0.8684], ["Hf", 0.5643, 0.0655, 0.4638], ["O", 0.6505, 0.1023, 0.2891], ["O", 0.2479, 0.0382, 0.4291], ["O", 0.663, 0.6969, 0.4069], ["O", 0.7527, 0.397, 0.4262], ["O", 0.3547, 0.526, 0.7154], ["Hf", 0.594, 0.585, 0.8395], ["O", 0.7795, 0.5091, 0.2257], ["Hf", 0.2472, 0.8585, 0.5258], ["N", 0.1581, 0.292, 0.2478]]}, "run_times": ["r²SCAN and HSE06 on the channel's crystal in our DFT code (8 atoms): 8 s on 16 vCPUs (Intel Xeon).", "melt, quench and vibrations of the glass with PET-MAD, 6 runs (99 atoms): 1,754 to 2,446 s each on 4 vCPUs (AMD EPYC).", "r²SCAN relaxation of the glass in our DFT code, 6 runs (99 atoms): 129 to 827 s each on 16 vCPUs (AMD EPYC, Intel Xeon).", "levels of the glass in our DFT code, once with HSE06 and twice with dielectric-dependent PBE0, 6 runs (99 atoms): 423 to 873 s each on 16 vCPUs (AMD EPYC, Intel Xeon).", "melt and quench of the insulator on the channel with PET-MAD, 10 runs (275 atoms): 788 to 2,543 s each on 16 vCPUs (AMD EPYC, Intel Xeon).", "r²SCAN relaxation of the stack in our DFT code, 10 runs (371 atoms): 254 to 537 s each on 16 vCPUs (AMD EPYC, Intel Xeon)."]}